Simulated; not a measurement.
{"formula": "YbMnO4", "space_group": "I4_1/amd", "property": "magnetic ground state among collinear orders", "method": {"name": "r²SCAN+U (U = 1.7 eV on Mn)", "program": "dft", "known_error": "On oxides and halides with a U in our tests, it told rightly whether a magnet has a net moment or is an antiferromagnet in 158 of 184, missed measured ordered moments by 0.3 μB on average, and gave an order to 10 of 11 that really have none."}, "notes": ["The moments are spins alone, and a site's is that within a sphere whose radius is about 0.4 of its atom's shortest bond.", "The values with spin–orbit coupling rest on a further run, with no atom moved and the spins started along c. All the others leave it out.", "The polarisation is averaged over about 0.1 eV.", "r²SCAN binds trivalent Yb too weakly, by about 0.6 eV for each Yb atom beyond its usual error, and divalent YbCl₂ by 0.4, in our tests against measurement. It also puts Yb's filled 4f levels too high, which narrows the gap of a compound of divalent Yb or closes it."], "caution": "Some of these results are doubtful; see the notes after them.", "values": {"magnetic_order": "ferrimagnetic", "kind_of_order_is_decided_in_this_method": false, "net_moment_μB_per_formula_unit": 1.0, "magnetisation_T": 0.15, "site_moments_μB": {"Yb": -0.91, "Mn": 1.52}, "spin_polarisation_at_fermi_level_percent": 100, "whole_band_gap_of_the_insulating_spin_eV": 3.12, "with_spin_orbit": {"sizes_of_spin_moments_μB": {"Yb": 0.73, "Mn": 1.53}, "net_spin_moment_μB_per_formula_unit": 1.13}, "without_it_on_the_same_k_points": {"sizes_of_spin_moments_μB": {"Yb": 0.91, "Mn": 1.52}, "net_spin_moment_μB_per_formula_unit": 1.0}, "list_of_orders": [{"order": "the ground state's order (spins opposed in none of the Mn–Mn pairs at 3.83 Å, none of the Yb–Yb pairs at 3.83 Å and all of the Mn–Yb pairs at 3.08 Å)", "energy_meV_per_magnetic_atom": -28}, {"order": "spins opposed in 3/4 of the Mn–Mn pairs at 3.83 Å, 1/4 of the Yb–Yb pairs at 3.83 Å and half of the Mn–Yb pairs at 3.08 Å", "energy_meV_per_magnetic_atom": -23}, {"order": "spins opposed in half of the Mn–Mn pairs at 3.83 Å, half of the Yb–Yb pairs at 3.83 Å and all of the Mn–Yb pairs at 3.08 Å", "energy_meV_per_magnetic_atom": -23}, {"order": "spins opposed in all of the Mn–Mn pairs at 3.83 Å, all of the Yb–Yb pairs at 3.83 Å and all of the Mn–Yb pairs at 3.08 Å", "energy_meV_per_magnetic_atom": -17.6}, {"order": "parallel spins", "energy_meV_per_magnetic_atom": 0}]}, "structure": {"origin_choice": 2, "cell": {"a": 7.02, "c": 6.159}, "sites": [["Yb", "4a", 0, 0.75, 0.125], ["Mn", "4b", 0, 0.25, 0.375], ["O", "16h", 0, 0.0663, 0.1992]], "relaxed_in": "r²SCAN+U (U = 1.7 eV on Mn)", "starting_structure": "a guess, made by putting other elements into another crystal's structure, and relaxing or resizing it with learned potentials"}, "ground_state": {"method": "r²SCAN+U", "program": "dft", "energy_above_hull_meV_per_atom": 182}, "notes_on_the_results": {"notes": ["By their coarse meshes of k-points, the list's energies can be several meV off.", "The magnetic order is undecided, since the lowest states are too close to rank with confidence. One of them has opposed spins and no net moment, and the values are for another. Spins are opposed in all of the Mn–Yb pairs at 3.08 Å and in none of the Mn–Mn pairs at 3.83 Å.", "This is the lowest state found from 24 collinear starts. The list's distances and energies, per Yb or Mn atom, are from rougher runs with fewer k-points, on the structure relaxed from parallel spins. With the two compared states relaxed and with the full k-points, this state lies 29 meV per Yb or Mn atom below parallel spins. The list leaves out further states, from −21 up.", "The electrons with a U may settle in several states, and this is the lowest that a search found in this cell. A run that starts from free atoms' orbitals, with high parallel spins, ends instead in another metallic state. That lies 35 meV per atom above the lowest state that a search of the orbitals finds, with both on a starting guess that a learned potential had relaxed and DFT hadn't.", "It is a half-metal, with its gap in the minority spin.", "The crystal comes out as a metal with its U, which suits insulators: a U favours moments, and an order of charges or orbitals that would open a gap can be missed.", "Spin–orbit coupling takes the ground state's density of states at the Fermi level from 0.26 to 1.51 per eV per atom. So large a change may come from a sharp peak, and is then unreliable."]}}